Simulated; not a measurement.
{"formula": "Pd3Pb", "space_group": "Pm-3m", "property": "relaxed structure and ground state", "method": {"name": "MS2", "program": "VASP 6.6.1", "in_general": "The crystal is relaxed with density functional theory in VASP, a plane-wave PAW code, using MS2, a meta-GGA functional, with spin. DFT starts from a learned potential's guess (PET-MAD or PET-OMat) where that lies near the starting structure, and from the starting structure too where the guess goes far. A few collinear magnetic orders are tried wherever a moment survives, and the relaxation keeps the starting symmetry unless such an order lowers it. All this is at 0 K, for perfectly ordered crystals, without zero-point energy, spin–orbit coupling, a Hubbard U or long-range dispersion forces. VASP gives the energies, forces and stresses, and our own optimiser moves the atoms and the cell, with the stress corrected for the finite cutoff. In our tests, runs on one structure settled in states up to 0.17 eV per atom apart, and volumes were up to 8% too small."}, "values": {"volume_Å3_per_atom": 16.44, "density_g_per_cm3": 13.3, "formation_energy_eV_per_atom": -0.313, "band_gap_eV": 0.0, "magnetic_order": "none"}, "structure": {"cell": {"a": 4.036}, "sites": [["Pd", "3c", 0, 0.5, 0.5], ["Pb", "1a", 0, 0, 0]], "relaxed_in": "MS2", "starting_structure": "a measured one from the Crystallography Open Database", "before_relaxation": {"space_group": "Pm-3m", "cell": {"a": 4.014}, "sites": [["Pd", "3c", 0, 0.5, 0.5], ["Pb", "1a", 0, 0, 0]]}}, "measured": ["Measured at an unlisted temperature: a = 4.014 Å (Zeitschrift für Metallkunde 37, 137, 1946; COD 1538795). Cells that old were often given in kX units, and so may be 0.2% too short. The relaxed volume is 1.6% larger."], "notes_on_the_results": {"notes": ["Relaxed Pd₃Pb: space group Pm-3m, 4 atoms in the primitive cell, 16.44 Å³ per atom, 13.30 g/cm³", "Neighbours: Pd has 8 Pd at 2.85 Å and 4 Pb at 2.85 Å [cuboctahedron]. Pb has 12 Pd at 2.85 Å [cuboctahedron].", "Formation energy: −0.313 eV per atom, from fcc Pd (space group Fm-3m, ferromagnetic in MS2, unlike the real metal) and fcc Pb (space group Fm-3m).", "Magnetism: no moments. No lower state came from starting with parallel spins.", "Band gap (MS2): none, as the valence and conduction bands overlap, by at least 0.41 eV. The density of states at the Fermi level, averaged over about 0.1 eV, is 0.22 per eV per atom."]}, "run_times": {"this_calculation": ["VASP, MS2 single point, 3 runs (4 atoms, light settings): from 50 s (500 k-points) to 71 s (500 k-points, spin-polarised) on 4 vCPUs, summing to 3.0 min.", "The learned potential PET-OMat, finite-difference Hessian to precondition DFT's relaxation, 2 runs (4 atoms): 7 to 12 s each on 4 vCPUs (AMD EPYC).", "VASP, MS2 relaxation (4 atoms, 250 k-points, 4 steps): 2.4 min on 4 vCPUs (AMD EPYC).", "VASP, MS2 relaxation (4 atoms, 13×13×13 k-mesh, 3 steps): 2.1 min on 16 vCPUs (AMD EPYC).", "VASP, MS2 single point with band energies (4 atoms, 686 k-points, bands at 326 k-points): 8.7 min on 4 vCPUs (AMD EPYC).", "Together these used 91 vCPU-minutes."]}}